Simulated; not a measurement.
{"formula": "FeP3", "space_group": "Im-3", "property": "relaxed structure and formation energy", "method": {"name": "r²SCAN", "program": "dft", "known_error": "On magnetic metals in our tests, it missed measured formation enthalpies by 0.08 eV per atom and volumes by 2% on average. Its competing phases and elements may have used any of our builds. Put on one zero, their energies agreed within 0.13 meV per atom in nine of ten, but about one magnetic run in fifty ended in another state."}, "notes": ["A learned potential took the relaxation's first steps, and DFT finished it. No distortion of lower symmetry was looked for, except any that an order of spins or orbitals brings, so the crystal may be unstable against one.", "The hull is built from a list of measured and predicted phases of these elements, in the same method. Most of those were relaxed by a learned potential and then loosely by DFT, which in a few left the potential's cell as it was.", "In our tests the cohesive energies of 22 transition metals missed by 0.4 eV per atom on average, and a compound carries its elements' errors in proportion.", "The states at the Fermi level are averaged over about 0.1 eV.", "r²SCAN puts the magnetic metals Cr, Fe and Co too low in energy beside many of their compounds, so one that has been made can seem unstable, most of all where that element is among its competing phases. In our tests, the formation energies of CoSb, Co₂P, Zr₂Co, HfCo₂, FeGe, FeSi and Cr₃Si lay about 0.1 to 0.2 eV per atom above measured ones, but those of Pt's alloys with Cr or Fe (CrPt₃, FePt, FePt₃ and Fe₃Pt) lay about as far below.", "r²SCAN can give a metal moments that are too large, or that the real one lacks, and can choose the wrong order."], "values": {"formation_energy_eV_per_atom": -0.288, "energy_above_hull_meV_per_atom": 96, "cohesive_energy_eV_per_atom": 3.99, "band_gap_eV": 0.0, "states_at_fermi_level_per_eV_per_atom": 0.17, "unenhanced_sommerfeld_coefficient_mJ_per_K2_per_mol_of_atoms": 0.39, "density_g_per_cm3": 4.19, "volume_Å3_per_atom": 14.73, "magnetic_order": "ferromagnetic", "kind_of_order_is_decided_in_this_method": true, "net_moment_μB_per_formula_unit": 0.9, "dimensions_of_bonding": 3, "is_polar": false, "nearest_neighbours_Å": {"Fe–P": 2.25, "P–P": 2.25}, "neighbours": {"Fe": "6 P at 2.25 Å [FeP₆ octahedron, angles 83 to 97°]", "P": "2 P at 2.25 and 2.31 Å and 2 Fe at 2.25 Å"}, "shortest_distances_of_other_pairs_Å": {"Fe–Fe": 3.89}, "lowest_mixture_of_other_formulas": [{"formula": "FeP4", "space_group": "C2/c", "share_of_atoms": 0.625, "formation_energy_eV_per_atom": -0.353, "structure_is_from": "the Materials Project"}, {"formula": "FeP2", "space_group": "Pnnm", "share_of_atoms": 0.375, "formation_energy_eV_per_atom": -0.433, "structure_is_from": "the Materials Project"}], "energy_above_that_mixture_meV_per_atom": 96}, "structure": {"cell": {"a": 7.783}, "sites": [["Fe", "8c", 0.25, 0.25, 0.25], ["P", "24g", 0, 0.1448, 0.3517]], "relaxed_in": "r²SCAN", "before_relaxation": {"source": "a guess, made by putting other elements into another crystal's structure, and relaxing or resizing it with learned potentials", "space_group": "Im-3", "cell": {"a": 7.742}, "sites": [["Fe", "8c", 0.25, 0.25, 0.25], ["P", "24g", 0, 0.1453, 0.3504]]}}, "notes_on_the_results": {"notes": ["Through its 6 P, Fe shares corners with 6 Fe (Fe–P–Fe 119°).", "The formation energy is relative to ferromagnetic bcc Fe and black P (measured enthalpies usually start from red P or else from white P, which lies higher).", "Another structure of this formula, one built by analogy with a form of RuP₃, in space group P-1, lies 68 meV per atom below the crystal. That structure has a formation energy of −0.356 eV per atom and 13.7 Å³ per atom, and is listed with 16 atoms in its primitive cell. On its own mesh of k-points, that structure's gap is 0.9 eV in r²SCAN (a full calculation, which looks between those k-points, may find it up to 1 eV narrower, or closed).", "The relaxed crystal is itself among the listed phases, one built by analogy with a form of NiP₃.", "Its electrons could fill whole bands, but these overlap the next by at least 1.48 eV."]}, "run_times": {"relaxation_and_ground_state": ["The learned potential PET-OMat, first guess at the structure, which DFT may not use (16 atoms): 15 s on 4 vCPUs (AMD EPYC).", "r²SCAN single point, 5 runs (16 atoms): from 10 s (6×6×6 k-mesh, light settings) to 21 s (6×6×6 k-mesh, spin-polarised, light settings) on 4 vCPUs, summing to 72 s.", "r²SCAN single point, 11 runs (spin-polarised): from 11 s (16 atoms, 8×8×8 k-mesh) to 1.8 min (64 atoms, 128 k-points) on 16 vCPUs (Intel Xeon), summing to 6.4 min.", "r²SCAN relaxation, 3 runs (spin-polarised): from 10 s (16 atoms, 6×6×6 k-mesh, 5 steps) to 98 s (64 atoms, 48 k-points, 4 steps) on 16 vCPUs (Intel Xeon), summing to 2.2 min.", "r²SCAN single point with band energies (16 atoms, 8×8×8 k-mesh, bands at 57 k-points, spin-polarised): 14 s on 16 vCPUs (Intel Xeon).", "Together these used 2.5 vCPU-hours."]}}